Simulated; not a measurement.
{"formula": "Hg3TeO6", "space_group": "Ia-3", "property": "orbital make-up of the electronic states", "method": {"name": "r²SCAN, with Löwdin's projections of the states", "program": "our DFT code", "known_error": "In our tests on 61 crystals, our DFT code and VASP agreed within 0.05 eV on a centre and 1 point on a share nine times in ten, but another choice of orbitals often changes a share by 10 to 60% of itself, and typically moves a centre by 0.1 eV, or by 0.3 for an early metal's d and 0.7 for a metal's p."}, "notes": ["Our DFT code projects the states on free atoms' orbitals, made orthogonal by Löwdin's method, and our own script averages over energy, so counts and shares are approximate.", "A shell's centre is the mean energy of the middle 80% of its filled states, over all its element's atoms, and its marks are the means around their 10% and 90% points. Its count includes its share of the bonds, so a formally empty shell has one too.", "What a shell has below the lowest energy that is counted, as in the 2s bands of N, O and F, is left out, so its count can be short.", "Energies are from the valence-band top, and states are counted down to −12 eV, or −17 for Hg 5d and Te 5s. A shell may have gaps between its marks, so its centre is a mean and needn't be a level. Weight in a distant band can pull a mark far out, and the centre too.", "The shares of the highest filled and the lowest empty state are means over any states that are degenerate with them. Those within 0.3 eV can differ, since a flatter band nearby can outweigh that state.", "The rest of the states lies in shells that aren't named, such as most elements' outer s, or in no orbital, as between the atoms. Most metals' empty p shells aren't projected on, so their neighbours' counts and shares take in part of that weight.", "These states are calculated without spin–orbit coupling, which would split Hg 5d and Te 5p.", "The remaining notes are on the crystal's structure and ground state.", "The gap in r²SCAN is typically 20 to 30% too narrow, by our tests."], "caution": "The crystal's structure or ground state is in some doubt; see the notes after the results.", "values": {"filled_shells": {"Hg 5d": {"electrons_per_atom": 9.7, "centre_eV": -5.23, "lower_mark_eV": -6.5, "upper_mark_eV": -3.1}, "Te 5s": {"electrons_per_atom": 0.7, "centre_eV": -9.77, "lower_mark_eV": -10.2, "upper_mark_eV": -6.7}, "Te 5p": {"electrons_per_atom": 1.3, "centre_eV": -5.45, "lower_mark_eV": -7.3, "upper_mark_eV": -2.9}, "O 2p": {"electrons_per_atom": 5.1, "centre_eV": -2.7, "lower_mark_eV": -6.5, "upper_mark_eV": -0.6}}, "shares_within_0.3_eV_of_the_valence_band_top_percent": {"O 2p": 82, "Hg 5d": 12, "the rest": 6}, "shares_within_0.3_eV_of_the_conduction_band_bottom_percent": {"O 2p": 41, "Hg 5d": 13, "Te 5s": 10, "the rest": 35}, "shares_of_the_highest_filled_state_percent": {"O 2p": 83, "Hg 5d": 13, "the rest": 5}, "shares_of_the_lowest_empty_state_percent": {"O 2p": 43, "Hg 5d": 15, "Te 5s": 10, "the rest": 32}}, "structure": {"cell": {"a": 13.583}, "sites": [["Hg", "48e", 0.0448, 0.1255, 0.7031], ["Te", "8a", 0, 0, 0], ["Te", "8b", 0.25, 0.25, 0.25], ["O", "48e", 0.0029, 0.004, 0.357], ["O", "48e", 0.1068, 0.2469, 0.2538]], "relaxed_in": "r²SCAN", "starting_structure": "a measured one from the Crystallography Open Database"}, "ground_state": {"method": "r²SCAN", "program": "our DFT code", "energy_above_hull_meV_per_atom": 0, "magnetic_order": "none"}, "notes_on_the_results": {"notes": ["The remaining notes are on the crystal's structure and ground state.", "Learned potentials relaxed some other structures of this formula and put them higher, and DFT didn't calculate them, so one may still be lower."]}, "run_times": {"this_property": ["Our DFT code, r²SCAN single point with density of states (80 atoms, 3×3×3 k-mesh, 6×6×6 k-mesh for the density of states): 4.7 min on 16 vCPUs (Intel Xeon)."]}}